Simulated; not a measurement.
{"material": "Pt(001) on HfO₂(110) (polar orthorhombic hafnia structure)", "family": "metal films on oxides and halides", "design": {"metal": "Pt(001)", "substrate": "o-HfO2(110)"}, "interface": "Pt(001) on HfO₂(110) (polar orthorhombic hafnia structure)", "metal_structure": "fcc", "model": "A clean film on a clean face, at 0 K. It is strained to a common cell with at least six of its atoms to a layer, and never to a smaller one or a multiple of that, even where the two lattices match, so it usually meets the face at many different sites. The work of adhesion is the work to part them, or twice the metal's surface energy if that is less. The contact angle follows from it by the Young–Dupré equation.", "method": "r²SCAN+rVV10 with PAW at 450 eV, in the DFT code. The learned potential PET-MAD searched for the face's reconstruction and the film's placing, and DFT relaxed the lowest that it found, with the ceramic's lower half held and the film's outer layers rigid. There is no dipole correction. Each material's crystal and surface energy, and an insulator's band edges, were calculated once beforehand, and aren't among this design's timed runs.", "check_against_measurements": {"summary": "The work of adhesion was compared with published wetting, mostly read at second hand (Harding 1970, Ogino 1973, Li 1992, Gladkikh 2015, and others). Nearly all is of liquid drops, whose works were divided by 0.78, the median ratio of the liquids' measured tensions to the calculated surface energies. On 46 pairs, changes were 0.73 J/m² off, against 0.84 for predicting none, but changes of substrate alone were no better than predicting none, and Fe, Co and Ni on silica came out about 1 J/m² too low. So the least change is supported only for a change of metal. A single contact angle, fitted to all pairs, does better, at 0.60. Pairs that reacted in the laboratory were left out, though some are allowed here, such as Ti on MgO. The angle was not scored, and the height and the barrier are unchecked. Three pairs that were found later, on Y₂O₃ and BaTiO₃, were missed by 0.4 to 0.6 J/m², and leave those figures nearly as they are. Only 16 of the listed crystals were compared, so the rest are unchecked, as are films of Sb, Bi and compounds.", "properties": {"work of adhesion": {"bar": "missed, with an error in a change of 0.73 J/m² where at most 0.45 was allowed, and 73% of signs right where 80% were needed", "least_change_taken_as_resolved": "0.8 J/m²"}}, "failed": {"a work of adhesion's change between two substrates": "an error in a change of 0.68 J/m², against a bar of 0.45 and 0.60 for predicting no change"}}, "known_limit": "The work to part is the strained film's, while the metal's surface energy is the unstrained one. The contact angle, the cap on the work of adhesion and any interface energy therefore mix the two, and may be biased where the strain changes the film's area by over 5%, as it does in this cell. The size of that bias wasn't calculated.", "work_of_adhesion_J_per_m2": 1.77, "work_to_part_J_per_m2": 1.77, "work_to_part_before_sides_relax_J_per_m2": 2.27, "work_to_part_by_PET_MAD_J_per_m2": 1.18, "given_back_as_sides_relax_J_per_m2": {"film": 0.16, "ceramic": 0.34}, "contact_angle_degrees": 107, "metal_surface_energy_J_per_m2": 2.5, "ceramic_surface_energy_mean_of_both_faces_J_per_m2": 2.02, "first_layer_above_highest_ceramic_atom_angstrom": 2.09, "first_layer_to_nearest_ceramic_atom": {"Pt–O": {"least_angstrom": 2.05, "mean_angstrom": 2.63, "film_atoms": 9, "film_atoms_near_the_least": 4, "near_means_within_angstrom": 0.35}, "Pt–Hf": {"least_angstrom": 2.69, "mean_angstrom": 3.06, "film_atoms": 9, "film_atoms_near_the_least": 5, "near_means_within_angstrom": 0.35}}, "in_the_top_angstrom_of_a_cell_of_the_bare_face": "4 O and 2 Hf", "area_angstrom2": 73.1, "film_principal_strains": [0.0613, -0.0064], "angle_as_laid_between_film_shortest_in_plane_bond_and_face_shortest_repeat_degrees": 35.7, "k_mesh": [3, 3, 1], "electron_barrier_with_HSE06_edges_eV": 3.47, "ceramic_HSE06_gap_on_its_mesh_eV": 6.14, "barrier_range_over_the_middle_atoms_eV": 0.48, "barrier_definition": "The bulk's HSE06 conduction edge, lined up on the electrostatic potential at the slab's middle atoms, less the slab's r²SCAN+rVV10 Fermi level. The range is the span of those atoms' line-ups. That span is between single sites of a thin, relaxed slab, and isn't the mean's error. In 173 test designs the innermost atoms alone moved the mean by at most about 0.25 eV.", "bulk_HSE06_and_r2SCAN_edges_seconds_on_16_CPUs": 103, "crystals": ["HfO₂ is indexed in Pca21, with a = 5.230 Å, b = 5.018 Å, c = 5.045 Å, as DFT relaxed it. It started from the Materials Project's entry mp-685097, which PET-MAD relaxed first."], "structure_relaxed_by_PET_MAD": {"cell_angstrom": [[-7.248, 5.045, 0.0], [-7.248, -5.045, 0.0], [0.0, 0.0, 28.353]], "elements": ["O", "O", "O", "O", "O", "O", "Hf", "Hf", "Hf", "Hf", "O", "O", "O", "O", "Hf", "Hf", "Hf", "Hf", "O", "O", "O", "O", "O", "O", "O", "O", "O", "O", "O", "O", "Hf", "Hf", "Hf", "Hf", "O", "O", "O", "O", "Hf", "Hf", "Hf", "Hf", "O", "O", "O", "O", "O", "O", "O", "O", "O", "O", "O", "O", "Hf", "Hf", "Hf", "Hf", "O", "O", "O", "O", "Hf", "Hf", "Hf", "Hf", "O", "O", "O", "O", "O", "O", "Pt", "Pt", "Pt", "Pt", "Pt", "Pt", "Pt", "Pt", "Pt", "Pt", "Pt", "Pt", "Pt", "Pt", "Pt", "Pt", "Pt", "Pt", "Pt", "Pt", "Pt", "Pt", "Pt", "Pt", "Pt", "Pt", "Pt", "Pt", "Pt", "Pt", "Pt", "Pt", "Pt", "Pt", "Pt", "Pt"], "positions_angstrom": [[-2.454, 1.201, 5.5], [-9.702, 1.201, 5.5], [-6.848, 3.395, 5.515], [-6.848, -1.65, 5.515], [-9.609, -1.231, 5.672], [-2.361, -1.231, 5.672], [-4.039, 0.007, 5.947], [-11.287, 0.007, 5.947], [-0.706, -0.073, 5.973], [-7.954, -0.073, 5.973], [-5.944, 0.827, 6.04], [-13.192, 0.827, 6.04], [-11.689, -1.812, 6.796], [-4.441, -1.812, 6.796], [-9.733, -2.536, 7.228], [-9.733, 2.509, 7.228], [-6.286, 2.542, 7.247], [-6.286, -2.503, 7.247], [-8.044, -3.778, 7.596], [-8.044, 1.267, 7.596], [-3.631, 0.718, 7.706], [-10.879, 0.718, 7.706], [-8.005, -1.235, 7.702], [-8.005, 3.81, 7.702], [-5.897, 1.255, 9.059], [-5.897, -3.79, 9.059], [-10.331, -1.828, 9.101], [-3.083, -1.828, 9.101], [-5.81, 3.787, 9.154], [-5.81, -1.258, 9.154], [-0.362, 0.016, 9.394], [-7.61, 0.016, 9.394], [-4.152, -0.022, 9.566], [-11.4, -0.022, 9.566], [-2.184, 0.693, 9.977], [-9.432, 0.693, 9.977], [-7.931, -1.797, 10.457], [-7.924, 3.232, 10.431], [-5.981, 2.519, 10.865], [-5.977, -2.53, 10.859], [-9.742, -2.537, 11.025], [-9.746, 2.509, 11.001], [-4.325, 1.257, 11.218], [-11.587, 1.251, 11.221], [-7.048, 0.734, 11.288], [-7.069, -4.308, 11.301], [-11.435, -1.27, 11.343], [-4.207, -1.273, 11.318], [-2.216, 1.255, 12.745], [-9.46, 1.239, 12.681], [-6.473, 3.266, 12.745], [-6.471, -1.803, 12.745], [-9.274, -1.298, 12.85], [-2.016, -1.276, 12.765], [-3.853, -0.048, 13.043], [-11.087, -0.053, 13.083], [-0.356, -0.026, 13.118], [-7.606, -0.046, 13.094], [-5.614, 0.693, 13.627], [-12.868, 0.672, 13.66], [-11.393, -1.806, 14.246], [-4.142, -1.821, 14.15], [-9.443, -2.597, 14.546], [-9.434, 2.472, 14.44], [-6.04, 2.451, 14.604], [-6.024, -2.583, 14.599], [-7.753, -3.742, 14.633], [-7.761, 1.301, 14.554], [-3.192, 0.643, 14.952], [-10.388, 0.707, 14.951], [-7.659, -1.272, 14.98], [-7.718, 3.724, 14.962], [-10.122, 1.147, 16.935], [-12.367, 2.788, 17.146], [-13.922, 0.574, 17.216], [-15.739, -1.491, 16.939], [-14.888, 4.528, 16.958], [-16.459, 2.281, 17.283], [-18.117, 0.073, 16.862], [-11.623, -1.168, 17.184], [-20.373, 1.628, 17.2], [-7.962, 1.356, 18.89], [-10.24, 3.065, 18.899], [-11.93, 0.829, 19.031], [-13.628, -1.44, 19.002], [-12.693, 4.719, 18.985], [-14.367, 2.554, 19.01], [-15.986, 0.261, 19.016], [-16.794, 4.256, 19.016], [-18.402, 1.932, 19.056], [-9.919, 1.106, 20.89], [-12.335, 2.787, 20.89], [-13.945, 0.545, 20.89], [-15.556, -1.697, 20.89], [-14.751, 4.469, 20.89], [-16.361, 2.227, 20.89], [-17.972, -0.015, 20.89], [-11.529, -1.136, 20.89], [-20.388, 1.666, 20.89], [-7.905, 1.386, 22.853], [-10.321, 3.068, 22.853], [-11.932, 0.825, 22.853], [-13.543, -1.417, 22.853], [-12.737, 4.749, 22.853], [-14.348, 2.507, 22.853], [-15.959, 0.265, 22.853], [-16.764, 4.189, 22.853], [-18.375, 1.946, 22.853]]}, "structure_relaxed_by_DFT": {"cell_angstrom": [[-7.248, 5.045, 0.0], [-7.248, -5.045, 0.0], [0.0, 0.0, 28.353]], "elements": ["O", "O", "O", "O", "O", "O", "Hf", "Hf", "Hf", "Hf", "O", "O", "O", "O", "Hf", "Hf", "Hf", "Hf", "O", "O", "O", "O", "O", "O", "O", "O", "O", "O", "O", "O", "Hf", "Hf", "Hf", "Hf", "O", "O", "O", "O", "Hf", "Hf", "Hf", "Hf", "O", "O", "O", "O", "O", "O", "O", "O", "O", "O", "O", "O", "Hf", "Hf", "Hf", "Hf", "O", "O", "O", "O", "Hf", "Hf", "Hf", "Hf", "O", "O", "O", "O", "O", "O", "Pt", "Pt", "Pt", "Pt", "Pt", "Pt", "Pt", "Pt", "Pt", "Pt", "Pt", "Pt", "Pt", "Pt", "Pt", "Pt", "Pt", "Pt", "Pt", "Pt", "Pt", "Pt", "Pt", "Pt", "Pt", "Pt", "Pt", "Pt", "Pt", "Pt", "Pt", "Pt", "Pt", "Pt", "Pt", "Pt"], "positions_angstrom": [[-2.454, 1.201, 5.5], [-9.702, 1.201, 5.5], [-6.848, 3.395, 5.515], [-6.848, -1.65, 5.515], [-9.609, -1.231, 5.672], [-2.361, -1.231, 5.672], [-4.039, 0.007, 5.947], [-11.287, 0.007, 5.947], [-0.706, -0.073, 5.973], [-7.954, -0.073, 5.973], [-5.944, 0.827, 6.04], [-13.192, 0.827, 6.04], [-11.689, -1.812, 6.796], [-4.441, -1.812, 6.796], [-9.733, -2.536, 7.228], [-9.733, 2.509, 7.228], [-6.286, 2.542, 7.247], [-6.286, -2.503, 7.247], [-8.044, -3.778, 7.596], [-8.044, 1.267, 7.596], [-3.631, 0.718, 7.706], [-10.879, 0.718, 7.706], [-8.005, -1.235, 7.702], [-8.005, 3.81, 7.702], [-5.897, 1.255, 9.059], [-5.897, -3.79, 9.059], [-10.331, -1.828, 9.101], [-3.083, -1.828, 9.101], [-5.81, 3.787, 9.154], [-5.81, -1.258, 9.154], [-0.362, 0.016, 9.394], [-7.61, 0.016, 9.394], [-4.152, -0.022, 9.566], [-11.4, -0.022, 9.566], [-2.184, 0.693, 9.977], [-9.432, 0.693, 9.977], [-7.927, -1.811, 10.436], [-7.918, 3.214, 10.408], [-5.974, 2.518, 10.852], [-5.972, -2.534, 10.846], [-9.736, -2.536, 11.015], [-9.74, 2.513, 10.988], [-4.32, 1.254, 11.219], [-11.586, 1.246, 11.22], [-7.028, 0.72, 11.277], [-7.05, -4.329, 11.293], [-11.432, -1.275, 11.333], [-4.207, -1.278, 11.309], [-2.186, 1.242, 12.722], [-9.44, 1.224, 12.644], [-6.464, 3.251, 12.726], [-6.478, -1.824, 12.719], [-9.264, -1.311, 12.824], [-1.996, -1.286, 12.735], [-3.838, -0.053, 13.021], [-11.075, -0.056, 13.061], [-0.344, -0.035, 13.115], [-7.602, -0.054, 13.073], [-5.604, 0.661, 13.62], [-12.855, 0.651, 13.658], [-11.375, -1.83, 14.21], [-4.122, -1.855, 14.086], [-9.426, -2.605, 14.52], [-9.414, 2.461, 14.398], [-6.022, 2.43, 14.575], [-6.002, -2.588, 14.562], [-7.737, -3.756, 14.639], [-7.752, 1.293, 14.525], [-3.167, 0.618, 14.909], [-10.347, 0.684, 14.896], [-7.646, -1.28, 14.938], [-7.704, 3.71, 14.933], [-10.194, 1.179, 16.896], [-12.404, 2.81, 17.102], [-13.952, 0.576, 17.11], [-15.76, -1.558, 16.918], [-14.762, 4.474, 16.936], [-16.474, 2.308, 17.236], [-18.126, 0.077, 16.834], [-11.646, -1.153, 17.073], [-20.381, 1.642, 17.141], [-7.981, 1.388, 18.815], [-10.294, 3.08, 18.848], [-11.96, 0.828, 18.953], [-13.625, -1.418, 18.92], [-12.734, 4.744, 18.92], [-14.388, 2.537, 18.946], [-16.017, 0.268, 18.925], [-16.818, 4.285, 18.921], [-18.425, 1.957, 18.973], [-9.939, 1.12, 20.762], [-12.355, 2.801, 20.762], [-13.966, 0.559, 20.762], [-15.576, -1.683, 20.762], [-14.771, 4.483, 20.762], [-16.382, 2.241, 20.762], [-17.992, -0.001, 20.762], [-11.55, -1.122, 20.762], [-20.408, 1.68, 20.762], [-7.925, 1.4, 22.724], [-10.342, 3.082, 22.724], [-11.952, 0.84, 22.724], [-13.563, -1.403, 22.724], [-12.758, 4.763, 22.724], [-14.368, 2.521, 22.724], [-15.979, 0.279, 22.724], [-16.784, 4.203, 22.724], [-18.395, 1.961, 22.724]]}, "run_times": ["search of a film's placings with PET-MAD (108 atoms): 133 s on 16 vCPUs (AMD EPYC).", "r²SCAN+rVV10 relaxation of a slab, 5 runs (36 to 108 atoms): 54 to 357 s each on 16 vCPUs (AMD EPYC).", "r²SCAN+rVV10 levels of a slab (108 atoms): 224 s on 16 vCPUs (Intel Xeon)."]}